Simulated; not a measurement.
{"formula": "AgGeSbO5", "space_group": "C2/c", "property": "electronic permittivity and Born charges", "method": {"name": "HSE06 perturbation theory, with the ions held, on the structure from r²SCAN", "program": "dft", "known_error": "In our tests of HSE06 on 19 crystals without moments, the electronic permittivity was typically 2% from the measured one, and at worst 35% too low."}, "notes": ["The indices and the reflectance, at normal incidence, hold well below the gap and above the vibrations, and the polarisability is by Clausius and Mossotti's relation. A single permittivity is a mean over directions, and the single index and the reflectance follow from the mean electronic permittivity. The principal indices are listed lowest first, and the birefringence is their spread.", "Tensors have x along a and y in the plane of a and b, and a Born tensor is that of the atom at its site's listed position, with a row for each direction of the field. An element's sites are numbered in the structure's order.", "The structure's stability wasn't tested in HSE06.", "The values leave out spin–orbit coupling.", "The remaining notes are on the crystal's structure and ground state.", "r²SCAN puts Cu's and Ag's filled d levels too high, so such a compound's gap is typically 0.8 to 1.5 eV too narrow, and can close."], "caution": "Some of these results are doubtful; see the notes after them.", "values": {"electronic_permittivity": 3.67, "refractive_index": 1.92, "principal_refractive_indices": [1.888, 1.922, 1.939], "birefringence": 0.051, "reflectance_below_the_gap": 0.099, "electronic_polarisability_Å3_per_formula_unit": 11.4, "electronic_permittivity_tensor": [[3.64, 0, 0.06], [0, 3.76, 0], [0.06, 0, 3.62]], "born_charges_e": [{"site": "Ag", "mean": 1.36, "tensor": [[1.38, 0, 0.19], [0, 1.52, 0], [0.18, 0, 1.17]]}, {"site": "Ge", "mean": 3.58, "tensor": [[3.4, 0, 0.54], [0, 3.95, 0], [-0.31, 0, 3.39]]}, {"site": "Sb", "mean": 5.1, "tensor": [[5.02, 0.35, -0.34], [0.47, 4.9, -0.16], [0.44, 0.26, 5.37]]}, {"site": "O1", "mean": -1.99, "tensor": [[-1.58, 0, 0.76], [0, -1.65, 0], [0.63, 0, -2.74]]}, {"site": "O2", "mean": -1.98, "tensor": [[-1.72, 0.27, 0.19], [0.28, -2.39, -0.58], [0.23, -0.54, -1.83]]}, {"site": "O3", "mean": -2.04, "tensor": [[-2.39, -0.62, -0.77], [-0.56, -1.96, -0.34], [-0.7, -0.35, -1.77]]}]}, "structure": {"cell": {"a": 6.84, "b": 8.999, "c": 7.301, "beta": 115.1}, "sites": [["Ag", "4e", 0, 0.3361, 0.25], ["Ge", "4e", 0, 0.6876, 0.25], ["Sb", "4a", 0, 0, 0], ["O", "4e", 0, 0.0754, 0.25], ["O", "8f", 0.1061, 0.2003, 0.6164], ["O", "8f", 0.1964, 0.4319, 0.9195]], "relaxed_in": "r²SCAN", "starting_structure": "a calculated one from the Alexandria database"}, "ground_state": {"method": "r²SCAN", "program": "dft", "energy_above_hull_meV_per_atom": 17, "magnetic_order": "none"}, "notes_on_the_results": {"notes": ["Where the gap without exact exchange is narrow or closed, as it is here, HSE06's electronic permittivity can be far off."]}, "run_times": {"this_property": ["HSE06 single point (16 atoms, 45 k-points): 25 s on 16 vCPUs (Intel Xeon).", "HSE06 DFPT permittivity and Born charges with their ground state (16 atoms, 45 k-points, further k-points of its own for the field's response): 3.5 min on 16 vCPUs (Intel Xeon).", "Together these used 63 vCPU-minutes."]}}